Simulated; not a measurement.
{"formula": "K2YbI4", "space_group": "I4/mmm", "property": "refractive index and optical absorption", "method": {"name": "r²SCAN+rVV10 by independent particles, moved to HSE06's gap, without excitons, local fields, phonons or spin–orbit coupling", "program": "dft", "known_error": "We have no test on compounds of ytterbium, and in our tests on 54 other crystals with direct gaps over 1.2 eV, it missed the refractive index measured below the gap by 3% on average."}, "notes": ["The onsets share the error of HSE06's gap. In our tests on two compounds of divalent ytterbium, HSE06's gap without spin–orbit coupling was 0.3 and 0.85 eV narrower than the measured one.", "HSE06 puts ytterbium's filled 4f levels too high, so a gap that starts from them is too narrow, and far too narrow with the coupling.", "The remaining notes are on the crystal's structure and ground state.", "r²SCAN binds trivalent Yb too weakly, by about 0.6 eV for each Yb atom beyond its usual error, and divalent YbCl₂ by 0.4, in our tests against measurement.", "r²SCAN puts ytterbium's filled 4f states too high, so the real gap may be much wider than r²SCAN's.", "With spin–orbit coupling a gap in r²SCAN+rVV10 is usually too narrow, so it needn't be nearer the real one than the gap without."], "caution": "Some of these results are doubtful; see the notes after them.", "structure": {"cell": {"a": 6.007, "c": 17.688}, "sites": [["K", "4e", 0, 0, 0.3651], ["Yb", "2a", 0, 0, 0], ["I", "4c", 0, 0.5, 0], ["I", "4e", 0, 0, 0.1733]], "relaxed_in": "r²SCAN+rVV10", "starting_structure": "a calculated one from the Alexandria database"}, "values": {"refractive_index_at_long_wavelengths": 1.74, "electronic_permittivity": 3.03, "refractive_index_at_589_nm": 1.79, "refractive_index_at_589_nm_by_polarisation": {"across c": 1.8, "along c": 1.76}, "birefringence_at_long_wavelengths": 0.023, "birefringence_at_589_nm": 0.037, "abbe_number": 19, "onset_of_direct_absorption_at_1_per_μm_eV": 3.1, "onset_above_band_gap_eV": 0.04, "onset_of_direct_absorption_at_10_per_μm_eV": 3.98, "direct_absorption_at_589_nm_per_μm": 0, "efficiency_of_an_ideal_solar_cell_0.5_μm_thick_by_direct_absorption_percent": 3.4}, "ground_state": {"method": "r²SCAN+rVV10", "program": "dft", "energy_above_hull_meV_per_atom": 92, "magnetic_order": "none"}, "notes_on_the_results": {"notes": ["The shift to HSE06's gap, of 2.09 eV, is probably set by d or f levels. It would then be false for the other transitions, and this spectrum far from the real one.", "Every transition is moved up by 2.09 eV, which makes the least direct gap 3.06 eV, as in HSE06. That is also its band gap.", "The transition across r²SCAN+rVV10's least direct gap, at Γ, is weak: its Kane energy 2|p|²/m is 0.04 eV, as a mean over polarisations. Several states lie at each end, and the Kane energy is summed over those at one end. No transition at that point up to 3.0 eV higher has a mean Kane energy of 1 eV.", "Some polarisation reaches 1 per μm at 3.10 eV, and at 3.82 eV all of them do, a spread of 0.72 eV. By axis, it is first reached at 3.10 eV across c and 3.82 eV along c.", "Up to 10 eV, the mean ε₂, smoothed by 0.1 eV, has peaks of 0.45 at 3.3 eV, 1.2 at 4.1 eV, 4.9 at 7.6 eV and 5.0 at 9.2 eV.", "Sunlight (AM1.5G) offers 1.5 mA/cm² above the band gap of 3.06 eV, of which a film 500 nm thick on a mirror, with no reflection at its front, absorbs 1.3. With only the radiative loss of a perfect absorber with that gap, a film's efficiency would be 3.4%. That is as uncertain as the absorption near the edge.", "The shift exceeds the gap that it corrects, so the strength of the absorption near the edge is uncertain. If p, d or f levels of I form a band edge, spin–orbit coupling mixes them, which can brighten a weak or forbidden transition, though not one that parity forbids, and can shrink the spread between polarisations. r²SCAN+rVV10 misplaces the f levels of Yb, so the transitions from or to them are unreliable.", "Spin–orbit coupling, which is left out, narrows the least direct gap by 0.61 eV, and may move the onsets by as much. The Abbe number would be lower, with the edge so near to blue light. A solar cell's efficiency could be far from this one."]}, "run_times": {"this_property": ["HSE06 single point with band energies (7 atoms, 75 k-points, bands at 4 k-points): 1.9 min on 16 vCPUs (Intel Xeon).", "r²SCAN+rVV10 single point with independent-particle optics (7 atoms, 100 k-points, 50-point k-mesh for the optics, 113 bands, k·p interpolation between the k-points): 1.7 min on 4 vCPUs (Intel Xeon).", "r²SCAN+rVV10 single point with independent-particle optics (7 atoms, 100 k-points, 1 k-point for the optics, 19 empty bands): 49 s on 4 vCPUs (Intel Xeon).", "Together these used 41 vCPU-minutes."]}}